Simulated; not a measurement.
{"material": "amorphous SiO₂/largely crystalline HfO₂ with an oxide layer of 75% Eu and 25% Ga", "family": "dipole layers between amorphous silica and largely crystalline hafnia", "design": {"dopant": "Ga", "codopant": "Eu", "share": 75}, "added_cations_1e14_per_cm2": {"Eu": 5.44, "Ga": 1.81}, "method": "Learned potentials made this structure. NEP89 quenched the two films, and PET-MAD relaxed them, and then, with every mass set to 25 u, melted the middle of the stack at 5000 K, held it at 3200 K for 4.5 ps, cooled it to 1400 K in 9 ps and then to 100 K, and relaxed it. r²SCAN in VASP at 420 eV (PAW, Γ point, dipole correction) then relaxed it for up to 12 steps, towards 0.12 eV/Å. Atoms tagged 0 stayed where the potentials put them, and those tagged 2 moved as one body. A threshold shift is the vacuum step of a blank, which is the same stack with a layer of HfO₂, less this stack's. The learned potential is poor for open 4f shells, so it melted Y in place of Eu, and only the DFT relaxation tells the two apart. There Eu is trivalent, with its 4f electrons held in the core, so their levels are left out of the gap. Our DFT code has no PAW file of Eu, Gd or Yb with 4f in the core, so VASP calculated these cells. The undoped ones are our DFT code's.", "check_against_measurements": "This method missed its check: for six elements, differences between mean shifts were 0.32 V off, where 0.25 was allowed and predicting no change gives 0.44. That supports a large change's direction, and not its size. The other quantities are unchecked. No measured shift was compared for Eu. No measured shift was compared for Ga.", "limits": "There is no silicon channel, gate metal or fixed charge, and the layer was put at the interface by hand. The potentials have no explicit long-range electrostatics. PET-MAD's energies favour large dipoles more than r²SCAN's do, so it probably exaggerates differences between layers. The slab's free faces can set its gap. The melt's height is fixed by an assumed volume for each oxide, which the added thickness mostly repeats.", "note": "This is one small glass. Its step scatters from glass to glass by 0.6 to 1.2 V, depending on the layer, so only the mean of many is a prediction. A state's shares are of its weight inside VASP's PAW spheres, and another division would give other shares.", "zero_of_the_shifts": "The blank only adds HfO₂ to HfO₂, which should shift nothing, yet its vacuum step lies 0.26 ± 0.05 V from that of the stack with no layer, for an unknown cause. So the zero of these shifts is unsure by about that much, and those from the blank were mostly more negative than the measured ones.", "threshold_shift_of_all_cells_V": {"mean": -0.338, "standard_error": 0.074, "cells": 128, "mean_from_the_stack_with_no_layer": -0.073}, "r2SCAN": {"vacuum_step_hafnia_less_silica_eV": 1.219, "slab_gap_eV": 2.871, "highest_filled_state_shares": {"Si": 0.0, "O": 0.93, "Hf": 0.07, "Eu": 0.0, "Ga": 0.0}, "lowest_empty_state_shares": {"Si": 0.27, "O": 0.42, "Hf": 0.0, "Eu": 0.31, "Ga": 0.0}, "threshold_shift_V": -2.46, "largest_force_left_eV_per_angstrom": 0.126, "dopants": {"Eu": {"effective_coordination_number": 4.87, "oxygen_bond_angstrom": 2.291, "share_of_its_oxygens_on_Si": 0.54, "share_of_its_oxygens_on_Hf": 0.46}, "Ga": {"effective_coordination_number": 3.99, "oxygen_bond_angstrom": 1.851, "share_of_its_oxygens_on_Si": 0.5, "share_of_its_oxygens_on_Hf": 0.5}}, "Si_O_Si_bridges": 40, "oxygens_on_one_Si": 16, "O_O_bonds": 0}, "structure_from_the_learned_potentials": {"cell_angstrom": [10.5, 10.5, 29.0], "elements": "Si Si O O O O Si Si O Si Si Si O O Si O O O O O Si Si Si O Si Si O O Si Si O Si O O O O O Si Si O O O O O O O O O O O Si O Si O O O Si O O O Si O O O O O O O O Si Si O O O O O Hf Hf Hf O O O Hf O O O O O Hf O Hf O Hf O O O O Hf O O Hf O Hf Hf Hf O O Hf Hf O Hf O O O O O Hf O O O O O Hf Hf Hf O Hf O Hf O O O O O O Hf O O O O O Hf O Hf Eu O Ga O Eu O O O Eu Eu O Eu O Eu O O O O Ga O", "tags": "11101110100010000010101010011111000100001110011001001010010111100110010111211111121212222121212112221222111211222212111221212112221111222222112111111111111111111111", "positions_angstrom": [[1.326, 0.894, 11.615], [8.251, 0.919, 9.119], [1.9, 5.744, 9.424], [2.651, 1.291, 7.098], [0.412, 10.156, 12.178], [8.18, 4.441, 13.987], [4.745, 9.442, 12.23], [8.625, 1.405, 5.989], [6.718, 6.731, 12.033], [2.862, 2.906, 7.029], [1.826, 6.92, 8.382], [10.411, 3.842, 5.939], [6.189, 9.263, 11.483], [6.499, 3.457, 7.262], [7.624, 4.631, 7.306], [4.256, 3.054, 6.107], [7.015, 5.874, 6.482], [8.949, 10.359, 5.566], [4.93, 0.333, 12.997], [7.37, 8.236, 5.44], [9.321, 10.248, 11.828], [3.783, 0.12, 7.136], [2.848, 4.501, 9.812], [3.461, 9.398, 6.105], [7.329, 8.142, 11.558], [7.291, 8.768, 8.647], [8.755, 1.414, 7.632], [0.057, 4.48, 12.673], [0.369, 3.627, 11.371], [8.161, 3.815, 10.12], [9.726, 4.082, 10.292], [5.218, 7.74, 14.676], [2.096, 7.242, 5.236], [6.136, 8.044, 7.757], [7.091, 1.838, 5.503], [0.439, 1.185, 15.263], [9.135, 4.276, 6.852], [0.604, 6.722, 5.723], [6.324, 7.329, 6.293], [3.176, 3.6, 8.487], [2.499, 1.498, 12.479], [8.481, 0.624, 12.859], [7.747, 2.312, 9.761], [7.843, 4.937, 8.87], [9.776, 2.42, 5.357], [7.474, 7.782, 9.907], [1.751, 8.341, 9.223], [1.421, 3.504, 6.522], [3.222, 7.095, 7.558], [1.906, 3.774, 10.888], [3.409, 7.758, 6.08], [8.639, 8.682, 7.688], [9.701, 4.997, 13.962], [4.869, 7.239, 5.571], [3.586, 9.209, 11.096], [10.0, 7.893, 5.458], [8.78, 8.806, 6.039], [1.827, 0.378, 10.138], [7.026, 10.352, 8.895], [7.057, 4.312, 11.176], [1.898, 1.08, 15.86], [7.219, 0.751, 18.787], [4.24, 5.021, 10.409], [5.224, 0.85, 6.911], [3.758, 9.966, 8.597], [0.174, 2.042, 11.468], [10.48, 4.35, 15.263], [0.204, 5.249, 5.102], [0.657, 6.54, 7.34], [2.701, 9.573, 9.772], [5.748, 2.313, 6.39], [9.168, 0.151, 10.211], [1.011, 5.936, 20.218], [6.269, 2.634, 20.023], [7.901, 2.472, 23.892], [5.06, 9.673, 18.199], [7.478, 5.558, 18.421], [4.849, 4.179, 19.776], [5.135, 7.826, 19.434], [3.213, 7.998, 18.676], [0.314, 0.546, 18.236], [2.651, 5.976, 23.886], [10.104, 7.675, 19.85], [10.343, 2.475, 23.835], [8.606, 9.35, 16.484], [7.903, 5.97, 23.887], [2.644, 9.476, 23.89], [10.296, 7.727, 21.878], [9.047, 7.724, 23.465], [8.601, 6.377, 16.904], [6.46, 9.472, 22.365], [0.913, 2.735, 20.071], [9.048, 0.721, 23.467], [8.948, 5.969, 19.767], [7.574, 4.218, 22.076], [2.545, 5.946, 16.54], [5.945, 4.281, 17.699], [3.795, 0.723, 23.465], [5.047, 0.722, 21.88], [7.576, 0.719, 22.079], [2.442, 2.239, 18.925], [5.047, 7.721, 21.878], [3.795, 7.724, 23.462], [3.797, 4.224, 23.467], [8.93, 10.429, 18.143], [2.0, 2.402, 16.878], [3.788, 2.54, 20.31], [1.211, 5.976, 22.359], [4.568, 10.479, 16.486], [6.341, 5.854, 20.098], [6.461, 5.97, 22.364], [7.575, 7.723, 22.077], [5.047, 4.222, 21.882], [10.298, 0.723, 21.879], [0.935, 9.198, 20.266], [10.344, 5.976, 23.832], [2.347, 6.077, 18.591], [5.978, 9.424, 20.363], [3.054, 0.349, 19.353], [2.325, 7.727, 22.071], [2.326, 0.726, 22.074], [6.358, 7.267, 17.856], [6.46, 2.469, 22.365], [6.816, 2.299, 17.647], [1.208, 9.476, 22.36], [4.777, 1.765, 17.848], [5.167, 0.726, 19.717], [10.339, 9.476, 23.835], [1.212, 2.475, 22.362], [2.65, 2.476, 23.891], [6.198, 1.008, 15.877], [8.562, 3.668, 18.415], [0.563, 4.717, 17.995], [2.362, 10.225, 16.671], [5.086, 9.472, 23.833], [9.048, 4.22, 23.463], [5.092, 2.472, 23.839], [5.093, 5.976, 23.838], [7.896, 9.472, 23.898], [2.326, 4.225, 22.076], [3.939, 6.042, 19.828], [10.148, 4.32, 19.731], [10.298, 4.221, 21.877], [1.833, 9.494, 18.528], [10.291, 2.859, 16.712], [4.612, 8.147, 13.213], [3.967, 1.808, 13.474], [4.681, 3.423, 14.026], [6.281, 4.83, 13.303], [6.81, 8.222, 14.822], [9.913, 6.564, 14.246], [5.172, 6.103, 14.872], [7.992, 0.277, 14.883], [4.016, 4.456, 16.144], [3.282, 4.141, 18.357], [6.066, 5.916, 10.055], [8.697, 8.839, 19.236], [0.273, 6.361, 16.204], [8.513, 1.601, 16.655], [4.453, 8.656, 15.732], [0.718, 7.653, 18.082], [3.346, 1.22, 15.113], [7.548, 7.827, 16.478], [8.75, 8.696, 12.0]]}, "structure_after_r2SCAN": {"cell_angstrom": [10.5, 10.5, 29.0], "elements": "Si Si O O O O Si Si O Si Si Si O O Si O O O O O Si Si Si O Si Si O O Si Si O Si O O O O O Si Si O O O O O O O O O O O Si O Si O O O Si O O O Si O O O O O O O O Si Si O O O O O Hf Hf Hf O O O Hf O O O O O Hf O Hf O Hf O O O O Hf O O Hf O Hf Hf Hf O O Hf Hf O Hf O O O O O Hf O O O O O Hf Hf Hf O Hf O Hf O O O O O O Hf O O O O O Hf O Hf Eu O Ga O Eu O O O Eu Eu O Eu O Eu O O O O Ga O", "tags": "11101110100010000010101010011111000100001110011001001010010111100110010111211111121212222121212112221222111211222212111221212112221111222222112111111111111111111111", "positions_angstrom": [[1.282, 0.847, 11.671], [8.261, 0.904, 9.141], [1.923, 5.736, 9.411], [2.651, 1.291, 7.098], [0.385, 10.09, 12.191], [8.118, 4.291, 13.888], [4.738, 9.339, 12.272], [8.625, 1.405, 5.989], [6.699, 6.678, 12.022], [2.862, 2.906, 7.029], [1.826, 6.92, 8.382], [10.411, 3.842, 5.939], [6.218, 9.235, 11.583], [6.499, 3.457, 7.262], [7.624, 4.631, 7.306], [4.256, 3.054, 6.107], [7.015, 5.874, 6.482], [8.949, 10.359, 5.566], [4.793, 0.256, 12.989], [7.37, 8.236, 5.44], [9.287, 10.178, 11.875], [3.783, 0.12, 7.136], [2.803, 4.456, 9.842], [3.461, 9.398, 6.105], [7.332, 8.087, 11.581], [7.291, 8.768, 8.647], [8.755, 1.414, 7.632], [0.114, 4.297, 12.812], [0.317, 3.551, 11.428], [8.113, 3.819, 10.144], [9.653, 4.111, 10.422], [5.146, 7.652, 14.77], [2.096, 7.242, 5.236], [6.136, 8.044, 7.757], [7.091, 1.838, 5.503], [0.306, 0.958, 15.427], [9.135, 4.276, 6.852], [0.604, 6.722, 5.723], [6.324, 7.329, 6.293], [3.176, 3.6, 8.487], [2.362, 1.51, 12.607], [8.435, 0.502, 12.931], [7.772, 2.308, 9.751], [7.843, 4.937, 8.87], [9.776, 2.42, 5.357], [7.441, 7.797, 9.911], [1.752, 8.343, 9.205], [1.421, 3.504, 6.522], [3.222, 7.095, 7.558], [1.81, 3.702, 10.833], [3.409, 7.758, 6.08], [8.639, 8.682, 7.688], [9.641, 4.822, 14.029], [4.869, 7.239, 5.571], [3.657, 9.047, 11.055], [10.0, 7.893, 5.458], [8.78, 8.806, 6.039], [1.904, 0.335, 10.236], [7.026, 10.352, 8.895], [6.941, 4.274, 11.13], [1.774, 0.867, 16.021], [7.062, 0.532, 18.99], [4.167, 4.925, 10.525], [5.224, 0.85, 6.911], [3.758, 9.966, 8.597], [0.111, 1.961, 11.418], [10.3, 4.174, 15.389], [0.204, 5.249, 5.102], [0.657, 6.54, 7.34], [2.739, 9.531, 9.8], [5.748, 2.313, 6.39], [9.137, 0.093, 10.237], [0.871, 5.75, 20.4], [6.123, 2.441, 20.169], [7.743, 2.278, 24.066], [4.937, 9.467, 18.365], [7.342, 5.378, 18.617], [4.703, 3.998, 19.976], [4.981, 7.63, 19.642], [3.074, 7.812, 18.886], [0.175, 0.32, 18.408], [2.493, 5.783, 24.06], [9.98, 7.493, 20.046], [10.185, 2.281, 24.009], [8.507, 9.139, 16.706], [7.745, 5.777, 24.061], [2.486, 9.282, 24.063], [10.138, 7.534, 22.052], [8.889, 7.53, 23.638], [8.414, 6.159, 17.04], [6.302, 9.278, 22.538], [0.785, 2.57, 20.213], [8.89, 0.527, 23.641], [8.825, 5.8, 19.912], [7.416, 4.025, 22.249], [2.441, 5.776, 16.735], [5.821, 4.094, 17.896], [3.637, 0.529, 23.639], [4.889, 0.528, 22.054], [7.418, 0.526, 22.253], [2.333, 2.057, 19.105], [4.889, 7.527, 22.052], [3.637, 7.531, 23.636], [3.639, 4.03, 23.64], [8.783, 10.236, 18.355], [1.902, 2.194, 17.038], [3.655, 2.348, 20.491], [1.053, 5.783, 22.533], [4.439, 10.316, 16.691], [6.198, 5.665, 20.281], [6.303, 5.777, 22.538], [7.417, 7.529, 22.251], [4.889, 4.028, 22.056], [10.14, 0.529, 22.053], [0.811, 9.008, 20.449], [10.186, 5.782, 24.006], [2.205, 5.896, 18.776], [5.82, 9.227, 20.546], [2.933, 0.159, 19.505], [2.167, 7.533, 22.244], [2.168, 0.532, 22.247], [6.214, 7.075, 18.057], [6.302, 2.275, 22.539], [6.686, 2.114, 17.911], [1.05, 9.283, 22.533], [4.652, 1.578, 18.027], [5.018, 0.513, 19.903], [10.181, 9.283, 24.008], [1.054, 2.281, 22.535], [2.492, 2.282, 24.064], [6.066, 0.784, 16.028], [8.419, 3.494, 18.63], [0.426, 4.569, 18.174], [2.247, 10.038, 16.86], [4.928, 9.278, 24.006], [8.89, 4.027, 23.636], [4.934, 2.278, 24.012], [4.935, 5.782, 24.012], [7.738, 9.278, 24.071], [2.168, 4.031, 22.249], [3.796, 5.845, 20.006], [10.021, 4.153, 19.92], [10.14, 4.027, 22.05], [1.694, 9.304, 18.72], [10.159, 2.687, 16.921], [4.616, 8.056, 13.265], [3.839, 1.67, 13.641], [4.577, 3.277, 14.161], [6.131, 4.714, 13.346], [6.733, 8.128, 14.982], [9.828, 6.394, 14.291], [5.098, 6.017, 14.95], [7.91, 0.071, 15.036], [3.92, 4.246, 16.335], [3.138, 3.95, 18.556], [5.962, 5.925, 10.05], [8.576, 8.643, 19.429], [0.138, 6.246, 16.338], [8.359, 1.396, 16.896], [4.33, 8.556, 15.792], [0.594, 7.474, 18.286], [3.211, 1.012, 15.242], [7.384, 7.656, 16.681], [8.775, 8.601, 11.991]]}, "run_times": ["melt and quench of 2 cells with the learned potential PET-MAD, 64 runs (164 atoms): 2,820 to 4,438 s each on 4 vCPUs (AMD EPYC, Intel Xeon).", "r²SCAN relaxation in VASP, 128 runs (164 atoms): 998 to 4,667 s each on 16 vCPUs (AMD EPYC, Intel Xeon).", "HSE06 single point in VASP, 4 runs (164 atoms): 1,735 to 1,908 s each on 16 vCPUs (AMD EPYC, Intel Xeon)."]}